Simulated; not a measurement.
{"material": "Bi on Ga₂AsP(001)", "family": "semiconductors under one contact", "design": {"semiconductor": "Ga2AsP", "face": "(001)", "contact": "Bi"}, "name": "Bi on Ga₂AsP(001)", "semiconductor": "Ga2AsP", "semiconductor_face": "(001)", "contact": "Bi", "contact_structure": "arsenic type", "contact_space_group": "R-3m", "spin": "none, so any magnetic order is left out", "terminating_element": null, "segregated_element": null, "method": "Periodic cells of alternating semiconductor and contact, each with two interfaces and its own orientation of the contact, which takes the strain. The learned potential PET-MAD chose each cell's endings and arrangement. Our DFT code then relaxed all but the semiconductor's middle in r²SCAN (PAW, 480 eV). A barrier joins r²SCAN's Fermi level to the bulk's HSE06 band edges through the electrostatic potential in that middle, with spin–orbit coupling in the valence edge. It and the interface energy are means of the cell's two interfaces. The interface energy is against the bulk semiconductor and the strained contact, whose strain energy is the learned potential's, at the chemical potentials given, which are in the middle of any range that is left free, and against the pure element for any added atoms. That with no reservoir has each cell at the potentials that favour it least, of those that the two crystals allow with the difference between the two mixed elements held as given. A relaxation has settled once its forces are under 0.12 eV/Å and the next step promises under 0.03 eV, or once they are under 0.35 eV/Å and two steps have gained under 0.03 eV.", "check_against_measurements": {"summary": "The calculated electron barriers were compared with 84 published values, for cleanly laid metals and a few silicides on 16 semiconductors, and their difference between two semiconductors under one contact was 0.42 eV off (root mean square), or 0.38 eV without two partly finished cases. Diamond, SiC, GaN and ZnO were then set aside, as their barriers had been 0.6 to 1.2 eV off in separate checks of changing the contact, and on the other eleven it was 0.30 eV off, against 0.58 eV for predicting none, with barriers that were 0.16 eV too low on average, and nearly 0.4 eV on ZnS, ZnTe and CdTe. The difference between two contacts on one III–V crystal was worse than predicting none, and so was that between two nitrides or other such compounds on Si or Ge. On Ge, counting a later comparison, six of the seven contacts that were calculated under 0.35 eV measure 0.49 to 0.60. The ordered alloys, InAs, GaSb, AlSb, AlP, BP, BAs, BeTe, CdSe, the polar faces of CdS, compound contacts on any of these but Si and Ge, hole barriers, interface energies and the effect of changing the face are unchecked.", "properties": {"electron barrier": {"bar": "missed, with an error in a change of 0.42 eV, against a bar of 0.40 and 1.50 for predicting no change, once two partly finished cases are counted", "least_change_taken_as_resolved": "0.45 eV"}}, "failed": {"a barrier's change between two contacts on one III–V crystal": "an error in a change of 0.22 eV, against a bar of 0.40 and 0.17 for predicting no change", "a barrier's change between two nitrides or other such compounds on Si or Ge": "an error in a change of 0.36 eV, against a bar of 0.40 and 0.26 for predicting no change"}}, "notes": ["arsenic's chemical potential is against its layers as r²SCAN relaxed them, which lie much further apart than in grey arsenic", "every interface is clean and at 0 K; the search lets the outer 3 to 4 Å of each crystal mix, which for a reactive metal can take up most or all of the contact, as that may be only 11 Å thick", "the search is short and can miss the lowest arrangement, and the barriers have no image lowering or band bending", "the k-mesh is shifted to leave out the zone's centre, so states at a band's very edge aren't sampled; a negative barrier means that the Fermi level lies in the band, and its size is rough", "VASP supplied the band edges' small steps from the k-mesh to the true extrema, and the spin–orbit shift", "the two mixed elements' chemical potentials differ as the energies of formation of GaAs and GaP do, or as nearly as the contact allows", "Ga₂AsP is an ordered crystal, which stands for the alloy with equal parts"], "caution": "Some of these results are doubtful; see the notes after them.", "electron_barrier_eV": 1.0, "hole_barrier_eV": 0.8, "hse06_band_gap_eV": 1.81, "interface_energy_J_per_m2": 0.72, "interface_energy_with_no_reservoir_J_per_m2": 0.83, "values_are": "means over the cells", "cells_without_a_result": 0, "barrier_standard_error_eV": 0.12, "barrier_standard_error_is": "from the difference between a cell's two interfaces", "chemical_potentials_against_the_elements_eV": {"Ga": -0.44, "As": -0.44, "P": -0.59, "Bi": 0.0}, "cells": [{"contact_face": "(0001)", "contact_strains_percent": [4.1, 0.2], "area_angstrom2": 92.7, "formula": "As30Bi42Ga54P24", "electron_barrier_eV": 0.88, "hole_barrier_eV": 0.93, "interface_energy_J_per_m2": 0.62, "rough_electron_barriers_at_the_semiconductors_upper_and_lower_faces_from_the_field_in_its_middle_eV": [0.55, 1.2], "k_mesh": [4, 2, 1], "largest_force_eV_per_angstrom": 0.089, "relaxation_settled": true, "thickest_mixed_layer_angstrom": 0.0, "contact_atoms": 42, "contact_atoms_over_3.6_angstrom_from_the_semiconductors": 30, "structure_from_the_learned_potential": {"lattice_angstrom": [[0.0, 7.861, 0.0], [-11.791, -3.931, 0.0], [-0.843, -3.734, 43.151]], "species": ["Bi", "Bi", "Bi", "Bi", "Bi", "Bi", "Bi", "Bi", "Bi", "Bi", "Bi", "Ga", "Ga", "Ga", "Ga", "Ga", "Ga", "As", "As", "As", "As", "As", "As", "Ga", "Ga", "Ga", "Ga", "Ga", "Ga", "P", "P", "P", "P", "P", "P", "Ga", "Ga", "Ga", "Ga", "Ga", "Ga", "As", "As", "As", "As", "As", "As", "Ga", "Ga", "Ga", "Ga", "Ga", "Ga", "P", "P", "P", "P", "P", "P", "Ga", "Ga", "Ga", "Ga", "Ga", "Ga", "As", "As", "As", "As", "As", "As", "Ga", "Ga", "Ga", "Ga", "Ga", "Ga", "P", "P", "P", "P", "P", "P", "Ga", "Ga", "Ga", "Ga", "Ga", "Ga", "As", "As", "As", "As", "As", "As", "Ga", "Ga", "Ga", "Ga", "Ga", "Ga", "P", "P", "P", "P", "P", "P", "Ga", "Ga", "Ga", "Ga", "Ga", "Ga", "As", "As", "As", "As", "As", "As", "Bi", "Bi", "Bi", "Bi", "Bi", "Bi", "Bi", "Bi", "Bi", "Bi", "Bi", "Bi", "Bi", "Bi", "Bi", "Bi", "Bi", "Bi", "Bi", "Bi", "Bi", "Bi", "Bi", "Bi", "Bi", "Bi", "Bi", "Bi", "Bi", "Bi", "Bi"], "cartesian_positions_angstrom": [[-4.298, 2.177, -16.142], [-11.406, -1.756, -16.145], [-1.961, 6.141, -16.068], [-9.033, 2.188, -16.027], [-6.671, -1.744, -16.033], [-1.962, 3.506, -13.144], [-5.946, 3.511, -13.122], [-9.775, -0.416, -13.119], [-5.895, 0.427, -13.1], [-9.828, 4.361, -13.1], [-1.963, 0.437, -13.105], [-11.778, -0.101, -11.215], [-3.942, 3.829, -11.219], [-7.836, -0.01, -11.171], [-11.792, -3.832, -11.174], [-3.928, 0.098, -11.176], [-7.883, 3.922, -11.171], [-0.002, 5.888, -9.864], [-3.926, 5.887, -9.866], [-7.914, 1.956, -9.738], [-7.804, -1.975, -9.737], [-11.785, -1.955, -9.653], [-3.933, 1.976, -9.655], [-1.964, 5.892, -8.386], [-9.875, 1.962, -8.318], [-5.843, 5.892, -8.318], [-9.784, -1.965, -8.283], [-5.934, 1.966, -8.284], [-1.964, 1.969, -8.235], [-9.828, 0.006, -6.953], [-9.829, 3.921, -6.956], [-5.893, -0.01, -6.956], [-5.894, 3.936, -6.953], [-1.966, -0.032, -6.963], [-1.966, 3.962, -6.957], [-7.861, 0.0, -5.61], [-7.861, 3.931, -5.61], [-3.93, 0.0, -5.61], [-3.93, 3.931, -5.61], [0.0, 0.0, -5.61], [0.0, 3.931, -5.61], [-7.861, 1.965, -4.171], [-7.861, -1.965, -4.171], [-3.93, 1.965, -4.171], [-3.93, 5.896, -4.171], [-11.791, -1.965, -4.171], [-11.791, 1.965, -4.171], [-9.826, 1.965, -2.731], [-9.826, -1.965, -2.731], [-5.896, 1.965, -2.731], [-5.896, 5.896, -2.731], [-1.965, 1.965, -2.731], [-1.965, 5.896, -2.731], [-9.826, 0.0, -1.39], [-9.826, 3.931, -1.39], [-5.896, 0.0, -1.39], [-5.896, 3.931, -1.39], [-1.965, 0.0, -1.39], [-1.965, 3.931, -1.39], [-7.861, 0.0, -0.048], [-7.861, 3.931, -0.048], [-3.93, 0.0, -0.048], [-3.93, 3.931, -0.048], [0.0, 0.0, -0.048], [0.0, 3.931, -0.048], [-7.861, 1.965, 1.39], [-7.861, -1.965, 1.39], [-3.93, 1.965, 1.39], [-3.93, 5.896, 1.39], [-11.791, -1.965, 1.39], [-11.791, 1.965, 1.39], [-9.826, 1.965, 2.83], [-9.826, -1.965, 2.83], [-5.896, 1.965, 2.83], [-5.896, 5.896, 2.83], [-1.965, 1.965, 2.83], [-1.965, 5.896, 2.83], [-9.826, 0.0, 4.172], [-9.826, 3.931, 4.172], [-5.896, 0.0, 4.172], [-5.896, 3.931, 4.172], [-1.965, 0.0, 4.172], [-1.965, 3.931, 4.172], [-7.861, 0.0, 5.513], [-7.861, 3.931, 5.513], [-3.93, 0.0, 5.513], [-3.93, 3.931, 5.513], [0.0, 0.0, 5.513], [0.0, 3.931, 5.513], [-7.866, 1.965, 6.96], [-7.866, -1.968, 6.96], [-3.93, 1.964, 6.961], [-3.934, 5.895, 6.961], [-11.787, -1.968, 6.96], [-11.791, 1.964, 6.959], [-9.827, -1.971, 8.385], [-5.902, -1.958, 8.377], [-1.961, 1.972, 8.376], [-1.966, 5.888, 8.374], [-9.83, 1.973, 8.382], [-5.899, 1.958, 8.374], [-9.828, 0.002, 9.727], [-5.939, 3.928, 9.736], [-1.924, -0.004, 9.735], [-1.995, 3.93, 9.75], [-5.868, 0.001, 9.75], [-9.827, 3.93, 9.791], [-7.856, 0.01, 11.03], [-0.006, 3.936, 11.031], [-3.995, 3.928, 11.05], [-3.865, 0.001, 11.05], [-7.861, 3.928, 11.122], [-11.79, 3.928, 11.123], [-7.86, 1.914, 12.548], [-3.924, 1.963, 12.498], [0.007, 5.846, 12.545], [-3.93, 5.895, 12.495], [-7.851, -1.911, 12.523], [-11.799, -1.912, 12.53], [-9.823, 1.531, 14.459], [-5.856, 1.554, 14.415], [-1.982, 2.387, 14.42], [-1.993, 5.495, 14.412], [-5.872, -1.558, 14.41], [-9.82, -1.584, 14.423], [-9.878, 3.928, 17.457], [-2.822, 0.009, 17.427], [-5.137, 3.941, 17.43], [-12.21, 0.01, 17.514], [-7.534, 0.008, 17.501], [-2.823, 5.242, 19.02], [-12.235, -2.674, 19.016], [-7.512, 5.191, 19.015], [-5.13, 1.307, 19.014], [-9.863, 1.32, 19.06], [-12.236, 2.523, 21.48], [-9.866, -1.428, 21.47], [-5.154, 6.447, 21.47], [-2.808, 2.509, 21.465], [-7.534, 2.516, 21.483], [-5.153, 3.802, 23.029], [-2.811, -0.126, 23.034], [-9.881, 3.8, 23.05], [-7.516, -0.136, 23.038], [-12.225, -0.139, 23.027], [-2.804, 5.009, 25.441], [-12.223, -2.806, 25.522], [-7.537, 5.018, 25.523], [-5.167, 1.121, 25.516], [-9.858, 1.083, 25.519]]}, "structure_relaxed_in_r2scan": {"lattice_angstrom": [[0.0, 7.861, 0.0], [-11.791, -3.931, 0.0], [-0.844, -3.74, 43.127]], "species": ["Bi", "Bi", "Bi", "Bi", "Bi", "Bi", "Bi", "Bi", "Bi", "Bi", "Bi", "Ga", "Ga", "Ga", "Ga", "Ga", "Ga", "As", "As", "As", "As", "As", "As", "Ga", "Ga", "Ga", "Ga", "Ga", "Ga", "P", "P", "P", "P", "P", "P", "Ga", "Ga", "Ga", "Ga", "Ga", "Ga", "As", "As", "As", "As", "As", "As", "Ga", "Ga", "Ga", "Ga", "Ga", "Ga", "P", "P", "P", "P", "P", "P", "Ga", "Ga", "Ga", "Ga", "Ga", "Ga", "As", "As", "As", "As", "As", "As", "Ga", "Ga", "Ga", "Ga", "Ga", "Ga", "P", "P", "P", "P", "P", "P", "Ga", "Ga", "Ga", "Ga", "Ga", "Ga", "As", "As", "As", "As", "As", "As", "Ga", "Ga", "Ga", "Ga", "Ga", "Ga", "P", "P", "P", "P", "P", "P", "Ga", "Ga", "Ga", "Ga", "Ga", "Ga", "As", "As", "As", "As", "As", "As", "Bi", "Bi", "Bi", "Bi", "Bi", "Bi", "Bi", "Bi", "Bi", "Bi", "Bi", "Bi", "Bi", "Bi", "Bi", "Bi", "Bi", "Bi", "Bi", "Bi", "Bi", "Bi", "Bi", "Bi", "Bi", "Bi", "Bi", "Bi", "Bi", "Bi", "Bi"], "cartesian_positions_angstrom": [[-4.289, 2.17, -16.113], [-11.418, -1.761, -16.123], [-1.954, 6.12, -16.073], [-9.018, 2.182, -16.03], [-6.682, -1.762, -16.032], [-1.936, 3.509, -13.143], [-5.959, 3.498, -13.127], [-9.754, -0.409, -13.118], [-5.894, 0.409, -13.1], [-9.833, 4.368, -13.102], [-1.99, 0.446, -13.102], [-11.763, -0.079, -11.218], [-3.938, 3.838, -11.252], [-7.831, -0.009, -11.155], [-11.803, -3.832, -11.184], [-3.931, 0.084, -11.156], [-7.888, 3.922, -11.195], [-0.001, 5.897, -9.853], [-3.928, 5.875, -9.854], [-7.911, 1.966, -9.737], [-7.808, -1.982, -9.737], [-11.784, -1.948, -9.665], [-3.936, 1.988, -9.668], [-1.965, 5.892, -8.371], [-9.87, 1.964, -8.31], [-5.849, 5.89, -8.31], [-9.789, -1.965, -8.286], [-5.93, 1.971, -8.286], [-1.965, 1.974, -8.246], [-9.827, 0.005, -6.947], [-9.828, 3.924, -6.948], [-5.893, -0.006, -6.952], [-5.894, 3.936, -6.944], [-1.965, -0.024, -6.958], [-1.965, 3.959, -6.949], [-7.861, 0.0, -5.61], [-7.861, 3.931, -5.61], [-3.93, 0.0, -5.61], [-3.93, 3.931, -5.61], [0.0, 0.0, -5.61], [0.0, 3.931, -5.61], [-7.861, 1.965, -4.171], [-7.861, -1.965, -4.171], [-3.93, 1.965, -4.171], [-3.93, 5.896, -4.171], [-11.791, -1.965, -4.171], [-11.791, 1.965, -4.171], [-9.826, 1.965, -2.731], [-9.826, -1.965, -2.731], [-5.896, 1.965, -2.731], [-5.896, 5.896, -2.731], [-1.965, 1.965, -2.731], [-1.965, 5.896, -2.731], [-9.826, 0.0, -1.39], [-9.826, 3.931, -1.39], [-5.896, 0.0, -1.39], [-5.896, 3.931, -1.39], [-1.965, 0.0, -1.39], [-1.965, 3.931, -1.39], [-7.861, 0.0, -0.048], [-7.861, 3.931, -0.048], [-3.93, 0.0, -0.048], [-3.93, 3.931, -0.048], [0.0, 0.0, -0.048], [0.0, 3.931, -0.048], [-7.861, 1.965, 1.39], [-7.861, -1.965, 1.39], [-3.93, 1.965, 1.39], [-3.93, 5.896, 1.39], [-11.791, -1.965, 1.39], [-11.791, 1.965, 1.39], [-9.826, 1.965, 2.83], [-9.826, -1.965, 2.83], [-5.896, 1.965, 2.83], [-5.896, 5.896, 2.83], [-1.965, 1.965, 2.83], [-1.965, 5.896, 2.83], [-9.826, 0.0, 4.172], [-9.826, 3.931, 4.172], [-5.896, 0.0, 4.172], [-5.896, 3.931, 4.172], [-1.965, 0.0, 4.172], [-1.965, 3.931, 4.172], [-7.861, 0.0, 5.513], [-7.861, 3.931, 5.513], [-3.93, 0.0, 5.513], [-3.93, 3.931, 5.513], [0.0, 0.0, 5.513], [0.0, 3.931, 5.513], [-7.864, 1.967, 6.958], [-7.863, -1.966, 6.959], [-3.93, 1.966, 6.958], [-3.932, 5.896, 6.959], [-11.79, -1.966, 6.96], [-11.791, 1.967, 6.958], [-9.827, -1.977, 8.403], [-5.899, -1.959, 8.398], [-1.964, 1.972, 8.397], [-1.965, 5.89, 8.396], [-9.827, 1.976, 8.4], [-5.898, 1.96, 8.394], [-9.828, 0.001, 9.72], [-5.932, 3.93, 9.74], [-1.932, -0.0, 9.739], [-1.996, 3.932, 9.754], [-5.87, 0.003, 9.753], [-9.828, 3.928, 9.787], [-7.86, 0.004, 11.063], [-0.004, 3.932, 11.062], [-3.992, 3.933, 11.087], [-3.873, 0.007, 11.084], [-7.861, 3.92, 11.135], [-11.794, 3.922, 11.134], [-7.883, 1.912, 12.583], [-3.928, 1.972, 12.546], [0.021, 5.842, 12.579], [-3.93, 5.905, 12.539], [-7.875, -1.92, 12.564], [-11.781, -1.921, 12.567], [-9.829, 1.529, 14.554], [-5.89, 1.578, 14.463], [-1.956, 2.383, 14.464], [-1.966, 5.508, 14.459], [-5.9, -1.554, 14.447], [-9.827, -1.547, 14.51], [-9.876, 3.91, 17.424], [-2.845, 0.004, 17.366], [-5.119, 3.934, 17.382], [-12.191, 0.029, 17.453], [-7.543, 0.03, 17.44], [-2.829, 5.241, 18.989], [-12.262, -2.683, 18.959], [-7.511, 5.189, 18.963], [-5.136, 1.306, 18.99], [-9.869, 1.314, 19.057], [-12.229, 2.532, 21.448], [-9.859, -1.427, 21.43], [-5.142, 6.446, 21.433], [-2.811, 2.512, 21.422], [-7.524, 2.52, 21.445], [-5.158, 3.8, 23.011], [-2.811, -0.126, 23.014], [-9.876, 3.803, 23.027], [-7.528, -0.137, 23.012], [-12.235, -0.141, 22.997], [-2.799, 4.992, 25.408], [-12.213, -2.823, 25.482], [-7.527, 5.001, 25.49], [-5.163, 1.101, 25.482], [-9.858, 1.071, 25.479]]}}, {"contact_face": "(11-20)", "contact_strains_percent": [0.2, -5.0], "area_angstrom2": 92.7, "formula": "As30Bi37Ga60P25", "electron_barrier_eV": 1.15, "hole_barrier_eV": 0.66, "interface_energy_J_per_m2": 0.74, "k_mesh": [4, 2, 1], "largest_force_eV_per_angstrom": 0.05, "relaxation_settled": true, "thickest_mixed_layer_angstrom": 0.0, "contact_atoms": 37, "contact_atoms_over_3.6_angstrom_from_the_semiconductors": 25, "structure_from_the_learned_potential": {"lattice_angstrom": [[7.861, 0.0, 0.0], [0.0, 11.792, 0.0], [2.849, 3.221, 43.007]], "species": ["Bi", "Bi", "Bi", "Bi", "Bi", "Bi", "Bi", "Bi", "Bi", "Bi", "Bi", "Bi", "Bi", "P", "Ga", "Ga", "Ga", "Ga", "Ga", "Ga", "As", "As", "As", "As", "As", "As", "Ga", "Ga", "Ga", "Ga", "Ga", "Ga", "P", "P", "P", "P", "P", "P", "Ga", "Ga", "Ga", "Ga", "Ga", "Ga", "As", "As", "As", "As", "As", "As", "Ga", "Ga", "Ga", "Ga", "Ga", "Ga", "P", "P", "P", "P", "P", "P", "Ga", "Ga", "Ga", "Ga", "Ga", "Ga", "As", "As", "As", "As", "As", "As", "Ga", "Ga", "Ga", "Ga", "Ga", "Ga", "P", "P", "P", "P", "P", "P", "Ga", "Ga", "Ga", "Ga", "Ga", "Ga", "As", "As", "As", "As", "As", "As", "Ga", "Ga", "Ga", "Ga", "Ga", "Ga", "P", "P", "P", "P", "P", "P", "Ga", "Ga", "Ga", "Ga", "Ga", "Ga", "As", "As", "As", "As", "As", "As", "Ga", "Ga", "Ga", "Ga", "Ga", "Ga", "Bi", "Bi", "Bi", "Bi", "Bi", "Bi", "Bi", "Bi", "Bi", "Bi", "Bi", "Bi", "Bi", "Bi", "Bi", "Bi", "Bi", "Bi", "Bi", "Bi", "Bi", "Bi", "Bi", "Bi"], "cartesian_positions_angstrom": [[4.592, 8.093, -17.391], [7.185, 0.206, -17.242], [4.741, 1.996, -17.09], [7.395, 5.882, -17.338], [2.147, 9.854, -17.114], [2.013, 4.202, -17.41], [2.629, 6.067, -14.699], [5.715, 6.482, -14.347], [1.986, 11.598, -13.166], [5.938, 3.664, -13.185], [2.029, 3.485, -13.149], [5.877, 10.966, -13.099], [1.898, 8.455, -12.877], [5.819, 8.346, -12.35], [0.025, 3.942, -11.283], [3.976, 3.91, -11.262], [0.007, 11.688, -11.215], [3.923, 11.693, -11.18], [7.776, 7.949, -11.101], [3.871, 7.993, -11.083], [-0.004, 1.944, -9.841], [3.925, 5.894, -9.831], [3.969, 1.939, -9.809], [0.002, 5.889, -9.814], [0.012, 9.856, -9.622], [3.907, 9.87, -9.586], [1.973, 1.949, -8.371], [5.916, 1.956, -8.337], [5.887, 5.889, -8.352], [1.972, 5.888, -8.348], [5.898, 9.842, -8.224], [1.953, 9.835, -8.191], [5.9, 0.026, -6.932], [5.896, 3.927, -6.982], [5.896, 7.837, -6.954], [1.961, 11.826, -6.933], [1.964, 3.918, -6.993], [1.964, 7.828, -6.942], [0.0, 0.0, -5.61], [0.0, 3.931, -5.61], [0.0, 7.862, -5.61], [3.93, 11.792, -5.61], [3.93, 3.931, -5.61], [3.93, 7.862, -5.61], [0.0, 1.965, -4.171], [0.0, 5.896, -4.171], [0.0, 9.827, -4.171], [3.93, 1.965, -4.171], [3.93, 5.896, -4.171], [3.93, 9.827, -4.171], [5.896, 1.965, -2.731], [5.896, 5.896, -2.731], [5.896, 9.827, -2.731], [1.965, 1.965, -2.731], [1.965, 5.896, -2.731], [1.965, 9.827, -2.731], [5.896, 0.0, -1.39], [5.896, 3.931, -1.39], [5.896, 7.862, -1.39], [1.965, 11.792, -1.39], [1.965, 3.931, -1.39], [1.965, 7.862, -1.39], [0.0, 0.0, -0.048], [0.0, 3.931, -0.048], [0.0, 7.862, -0.048], [3.93, 11.792, -0.048], [3.93, 3.931, -0.048], [3.93, 7.862, -0.048], [0.0, 1.965, 1.39], [0.0, 5.896, 1.39], [0.0, 9.827, 1.39], [3.93, 1.965, 1.39], [3.93, 5.896, 1.39], [3.93, 9.827, 1.39], [5.896, 1.965, 2.83], [5.896, 5.896, 2.83], [5.896, 9.827, 2.83], [1.965, 1.965, 2.83], [1.965, 5.896, 2.83], [1.965, 9.827, 2.83], [5.896, 0.0, 4.172], [5.896, 3.931, 4.172], [5.896, 7.862, 4.172], [1.965, 11.792, 4.172], [1.965, 3.931, 4.172], [1.965, 7.862, 4.172], [0.0, 0.0, 5.513], [0.0, 3.931, 5.513], [0.0, 7.862, 5.513], [3.93, 11.792, 5.513], [3.93, 3.931, 5.513], [3.93, 7.862, 5.513], [-0.002, 1.966, 6.949], [-0.001, 5.895, 6.959], [-0.001, 9.826, 6.958], [3.928, 1.966, 6.954], [3.927, 5.895, 6.942], [3.929, 9.826, 6.942], [5.881, 5.895, 8.384], [1.975, 5.897, 8.389], [1.959, 1.968, 8.389], [1.976, 9.827, 8.387], [5.898, 1.968, 8.388], [5.883, 9.829, 8.386], [5.872, 7.859, 9.729], [1.981, 7.861, 9.734], [5.884, 3.933, 9.736], [1.974, 3.932, 9.738], [1.973, 11.792, 9.73], [5.883, 11.794, 9.732], [-0.007, 7.863, 11.032], [-0.002, 3.972, 11.065], [-0.001, 11.76, 11.057], [3.932, 3.896, 11.106], [3.927, 0.04, 11.097], [3.93, 7.862, 11.122], [0.006, 1.967, 12.426], [7.828, 9.78, 12.511], [0.011, 5.95, 12.526], [3.927, 9.876, 12.534], [3.927, 5.85, 12.547], [3.93, 1.964, 12.635], [1.936, 9.806, 13.932], [5.907, 5.914, 13.971], [1.866, 1.979, 13.975], [6.001, 1.915, 13.958], [5.883, 9.852, 13.994], [1.963, 5.896, 14.0], [1.456, 11.767, 15.847], [6.414, 3.926, 15.842], [5.427, 7.859, 15.884], [2.35, 7.901, 15.882], [1.607, 3.93, 15.914], [6.257, 11.794, 15.917], [6.367, 9.205, 18.932], [3.722, 5.262, 18.937], [6.085, 3.38, 19.153], [0.881, 7.318, 19.098], [3.484, 11.252, 19.096], [1.133, 1.383, 19.03], [2.277, 3.55, 21.032], [4.869, 7.391, 20.908], [7.498, 11.345, 20.982], [2.367, 9.136, 21.077], [4.949, 1.186, 21.154], [7.594, 5.224, 21.136], [6.13, 3.403, 23.91], [0.824, 7.218, 23.788], [3.553, 11.372, 23.791], [6.338, 9.193, 23.599], [1.087, 1.38, 23.686], [3.636, 5.138, 23.714]]}, "structure_relaxed_in_r2scan": {"lattice_angstrom": [[7.861, 0.0, 0.0], [0.0, 11.792, 0.0], [2.82, 3.262, 42.883]], "species": ["Bi", "Bi", "Bi", "Bi", "Bi", "Bi", "Bi", "Bi", "Bi", "Bi", "Bi", "Bi", "Bi", "P", "Ga", "Ga", "Ga", "Ga", "Ga", "Ga", "As", "As", "As", "As", "As", "As", "Ga", "Ga", "Ga", "Ga", "Ga", "Ga", "P", "P", "P", "P", "P", "P", "Ga", "Ga", "Ga", "Ga", "Ga", "Ga", "As", "As", "As", "As", "As", "As", "Ga", "Ga", "Ga", "Ga", "Ga", "Ga", "P", "P", "P", "P", "P", "P", "Ga", "Ga", "Ga", "Ga", "Ga", "Ga", "As", "As", "As", "As", "As", "As", "Ga", "Ga", "Ga", "Ga", "Ga", "Ga", "P", "P", "P", "P", "P", "P", "Ga", "Ga", "Ga", "Ga", "Ga", "Ga", "As", "As", "As", "As", "As", "As", "Ga", "Ga", "Ga", "Ga", "Ga", "Ga", "P", "P", "P", "P", "P", "P", "Ga", "Ga", "Ga", "Ga", "Ga", "Ga", "As", "As", "As", "As", "As", "As", "Ga", "Ga", "Ga", "Ga", "Ga", "Ga", "Bi", "Bi", "Bi", "Bi", "Bi", "Bi", "Bi", "Bi", "Bi", "Bi", "Bi", "Bi", "Bi", "Bi", "Bi", "Bi", "Bi", "Bi", "Bi", "Bi", "Bi", "Bi", "Bi", "Bi"], "cartesian_positions_angstrom": [[4.638, 8.105, -17.35], [7.214, 0.211, -17.181], [4.71, 1.9, -16.8], [7.38, 5.79, -17.196], [2.132, 9.75, -16.86], [2.035, 4.182, -17.38], [2.551, 6.084, -14.66], [5.662, 6.447, -14.317], [1.992, 11.682, -13.173], [5.929, 3.663, -13.146], [2.003, 3.517, -13.094], [5.872, 10.914, -13.098], [1.923, 8.484, -12.832], [5.82, 8.294, -12.366], [0.008, 3.97, -11.29], [3.981, 3.899, -11.276], [-0.014, 11.707, -11.27], [3.949, 11.716, -11.233], [7.761, 7.929, -11.104], [3.907, 7.968, -11.06], [-0.012, 1.952, -9.861], [3.922, 5.875, -9.811], [3.969, 1.935, -9.813], [-0.0, 5.891, -9.786], [0.012, 9.868, -9.657], [3.906, 9.89, -9.612], [1.965, 1.945, -8.383], [5.916, 1.962, -8.34], [5.883, 5.892, -8.333], [1.973, 5.886, -8.33], [5.899, 9.856, -8.242], [1.95, 9.836, -8.211], [5.903, 0.031, -6.933], [5.897, 3.928, -6.974], [5.896, 7.852, -6.956], [1.959, 11.823, -6.939], [1.963, 3.912, -6.988], [1.965, 7.836, -6.942], [0.0, 0.0, -5.61], [0.0, 3.931, -5.61], [0.0, 7.862, -5.61], [3.93, 11.792, -5.61], [3.93, 3.931, -5.61], [3.93, 7.862, -5.61], [0.0, 1.965, -4.171], [0.0, 5.896, -4.171], [0.0, 9.827, -4.171], [3.93, 1.965, -4.171], [3.93, 5.896, -4.171], [3.93, 9.827, -4.171], [5.896, 1.965, -2.731], [5.896, 5.896, -2.731], [5.896, 9.827, -2.731], [1.965, 1.965, -2.731], [1.965, 5.896, -2.731], [1.965, 9.827, -2.731], [5.896, 0.0, -1.39], [5.896, 3.931, -1.39], [5.896, 7.862, -1.39], [1.965, 11.792, -1.39], [1.965, 3.931, -1.39], [1.965, 7.862, -1.39], [0.0, 0.0, -0.048], [0.0, 3.931, -0.048], [0.0, 7.862, -0.048], [3.93, 11.792, -0.048], [3.93, 3.931, -0.048], [3.93, 7.862, -0.048], [0.0, 1.965, 1.39], [0.0, 5.896, 1.39], [0.0, 9.827, 1.39], [3.93, 1.965, 1.39], [3.93, 5.896, 1.39], [3.93, 9.827, 1.39], [5.896, 1.965, 2.83], [5.896, 5.896, 2.83], [5.896, 9.827, 2.83], [1.965, 1.965, 2.83], [1.965, 5.896, 2.83], [1.965, 9.827, 2.83], [5.896, 0.0, 4.172], [5.896, 3.931, 4.172], [5.896, 7.862, 4.172], [1.965, 11.792, 4.172], [1.965, 3.931, 4.172], [1.965, 7.862, 4.172], [0.0, 0.0, 5.513], [0.0, 3.931, 5.513], [0.0, 7.862, 5.513], [3.93, 11.792, 5.513], [3.93, 3.931, 5.513], [3.93, 7.862, 5.513], [-0.001, 1.966, 6.954], [-0.001, 5.894, 6.965], [0.001, 9.828, 6.964], [3.93, 1.965, 6.96], [3.928, 5.895, 6.948], [3.931, 9.828, 6.947], [5.882, 5.887, 8.392], [1.975, 5.894, 8.396], [1.96, 1.963, 8.395], [1.978, 9.829, 8.392], [5.9, 1.967, 8.396], [5.885, 9.829, 8.393], [5.879, 7.856, 9.73], [1.983, 7.864, 9.738], [5.884, 3.928, 9.754], [1.972, 3.927, 9.746], [1.972, 11.791, 9.747], [5.888, 11.795, 9.744], [-0.003, 7.862, 11.035], [0.001, 3.957, 11.076], [-0.002, 11.762, 11.074], [3.924, 3.892, 11.114], [3.931, 0.037, 11.103], [3.936, 7.86, 11.11], [0.008, 1.962, 12.465], [7.825, 9.781, 12.531], [0.025, 5.942, 12.528], [3.95, 9.864, 12.537], [3.92, 5.862, 12.549], [3.921, 1.958, 12.653], [1.958, 9.761, 13.915], [5.91, 5.9, 13.949], [1.868, 1.933, 14.02], [5.987, 1.933, 13.984], [5.886, 9.819, 14.032], [1.967, 5.906, 14.018], [1.448, 11.706, 15.918], [6.418, 3.945, 15.889], [5.418, 7.823, 15.935], [2.372, 7.907, 15.927], [1.581, 3.931, 15.952], [6.287, 11.788, 15.964], [6.462, 9.334, 18.833], [3.825, 5.377, 18.825], [6.027, 3.306, 19.225], [0.806, 7.237, 19.139], [3.413, 11.181, 19.172], [1.231, 1.504, 18.948], [2.363, 3.691, 20.916], [4.942, 7.522, 20.794], [7.557, 11.494, 20.877], [2.307, 9.034, 21.124], [4.892, 1.122, 21.21], [7.561, 5.145, 21.185], [6.07, 3.35, 24.076], [0.732, 7.123, 23.913], [3.521, 11.344, 23.889], [6.372, 9.196, 23.53], [1.11, 1.408, 23.606], [3.652, 5.16, 23.65]]}}, {"contact_face": "(10-11)", "contact_strains_percent": [1.2, -3.0], "area_angstrom2": 77.2, "formula": "As20Bi29Ga43P20", "electron_barrier_eV": 0.99, "hole_barrier_eV": 0.82, "interface_energy_J_per_m2": 0.81, "rough_electron_barriers_at_the_semiconductors_upper_and_lower_faces_from_the_field_in_its_middle_eV": [1.15, 0.83], "k_mesh": [4, 4, 1], "largest_force_eV_per_angstrom": 0.107, "relaxation_settled": true, "thickest_mixed_layer_angstrom": 0.0, "contact_atoms": 29, "contact_atoms_over_3.6_angstrom_from_the_semiconductors": 18, "structure_from_the_learned_potential": {"lattice_angstrom": [[-7.861, 3.931, 0.0], [-3.93, -7.861, 0.0], [1.312, -3.325, 37.767]], "species": ["Bi", "Bi", "Bi", "Bi", "Bi", "Bi", "Bi", "Ga", "Ga", "Ga", "As", "As", "As", "As", "As", "Ga", "Ga", "Ga", "Ga", "Ga", "P", "P", "P", "P", "P", "Ga", "Ga", "Ga", "Ga", "Ga", "As", "As", "As", "As", "As", "Ga", "Ga", "Ga", "Ga", "Ga", "P", "P", "P", "P", "P", "Ga", "Ga", "Ga", "Ga", "Ga", "As", "As", "As", "As", "As", "Ga", "Ga", "Ga", "Ga", "Ga", "P", "P", "P", "P", "P", "Ga", "Ga", "Ga", "Ga", "Ga", "As", "As", "As", "As", "As", "Ga", "Ga", "Ga", "Ga", "Ga", "P", "P", "P", "P", "P", "Ga", "Ga", "Ga", "Ga", "Ga", "Bi", "Bi", "Bi", "Bi", "Bi", "Bi", "Bi", "Bi", "Bi", "Bi", "Bi", "Bi", "Bi", "Bi", "Bi", "Bi", "Bi", "Bi", "Bi", "Bi", "Bi", "Bi"], "cartesian_positions_angstrom": [[-6.042, -2.177, -14.272], [-11.547, -3.262, -13.845], [-9.878, -0.075, -13.143], [-2.268, -0.925, -13.385], [-6.008, 0.6, -13.052], [-4.521, -4.02, -11.48], [-8.321, -3.954, -11.535], [-7.927, 0.042, -11.219], [-11.119, -3.929, -11.16], [-4.059, -0.046, -11.297], [-3.95, -1.945, -9.765], [-7.861, -1.914, -9.762], [-3.868, -5.973, -9.701], [-7.848, 1.996, -9.79], [-7.819, -5.984, -9.756], [-5.894, -1.977, -8.301], [-1.939, -1.939, -8.336], [-9.782, -1.918, -8.268], [-5.896, 1.929, -8.322], [-5.862, -5.922, -8.293], [-9.819, -3.937, -6.982], [-1.959, -3.89, -6.957], [-5.891, -3.945, -6.97], [-5.903, -0.014, -6.956], [-1.979, -0.009, -6.955], [-7.861, -3.931, -5.61], [-7.861, 0.0, -5.61], [-3.93, -3.931, -5.61], [-3.93, 0.0, -5.61], [0.0, 0.0, -5.61], [-7.861, -1.965, -4.171], [-7.861, 1.965, -4.171], [-3.93, -1.965, -4.171], [-3.93, 1.965, -4.171], [-3.93, -5.896, -4.171], [-9.826, -1.965, -2.731], [-1.965, -1.965, -2.731], [-5.896, -1.965, -2.731], [-5.896, 1.965, -2.731], [-5.896, -5.896, -2.731], [-9.826, -3.931, -1.39], [-1.965, -3.931, -1.39], [-5.896, -3.931, -1.39], [-5.896, 0.0, -1.39], [-1.965, 0.0, -1.39], [-7.861, -3.931, -0.048], [-7.861, 0.0, -0.048], [-3.93, -3.931, -0.048], [-3.93, 0.0, -0.048], [0.0, 0.0, -0.048], [-7.861, -1.965, 1.39], [-7.861, 1.965, 1.39], [-3.93, -1.965, 1.39], [-3.93, 1.965, 1.39], [-3.93, -5.896, 1.39], [-9.826, -1.965, 2.83], [-1.965, -1.965, 2.83], [-5.896, -1.965, 2.83], [-5.896, 1.965, 2.83], [-5.896, -5.896, 2.83], [-9.826, -3.931, 4.172], [-1.965, -3.931, 4.172], [-5.896, -3.931, 4.172], [-5.896, 0.0, 4.172], [-1.965, 0.0, 4.172], [-7.861, -3.931, 5.513], [-7.861, 0.0, 5.513], [-3.93, -3.931, 5.513], [-3.93, 0.0, 5.513], [0.0, 0.0, 5.513], [-7.837, -1.974, 6.959], [-7.856, 1.965, 6.952], [-3.94, -1.958, 6.955], [-3.926, 1.962, 6.956], [-3.957, -5.895, 6.934], [-9.843, -1.991, 8.329], [-1.971, -1.922, 8.378], [-5.889, 1.915, 8.391], [-5.878, -1.972, 8.436], [-5.897, -5.868, 8.411], [-9.842, -0.01, 9.636], [-9.842, -3.964, 9.685], [-5.879, -0.023, 9.808], [-1.973, 0.05, 9.76], [-5.868, -3.928, 9.821], [-7.936, -0.094, 11.018], [-3.839, -3.971, 11.108], [-7.899, -3.843, 11.055], [-7.853, 3.834, 11.076], [-3.885, 0.052, 11.202], [-4.577, 2.117, 12.95], [-3.443, -5.994, 12.949], [-8.193, -1.948, 13.05], [-8.266, 1.853, 13.018], [-3.486, -1.975, 13.011], [-6.217, -5.81, 14.914], [-11.64, -4.654, 16.239], [-4.279, -0.182, 15.827], [-10.31, -0.476, 16.079], [-7.214, -3.861, 17.244], [-9.442, -5.96, 17.959], [-2.368, -1.776, 17.638], [-7.507, -0.877, 17.041], [-3.902, -6.098, 18.143], [-7.559, 0.524, 19.987], [-5.206, -3.404, 19.55], [-9.864, -3.018, 20.391], [-6.754, -7.455, 20.137], [-5.273, -0.826, 21.571], [-2.566, -4.228, 21.716], [-6.99, -4.776, 21.572], [-4.243, -8.557, 21.716]]}, "structure_relaxed_in_r2scan": {"lattice_angstrom": [[-7.861, 3.931, 0.0], [-3.93, -7.861, 0.0], [1.376, -3.223, 37.704]], "species": ["Bi", "Bi", "Bi", "Bi", "Bi", "Bi", "Bi", "Ga", "Ga", "Ga", "As", "As", "As", "As", "As", "Ga", "Ga", "Ga", "Ga", "Ga", "P", "P", "P", "P", "P", "Ga", "Ga", "Ga", "Ga", "Ga", "As", "As", "As", "As", "As", "Ga", "Ga", "Ga", "Ga", "Ga", "P", "P", "P", "P", "P", "Ga", "Ga", "Ga", "Ga", "Ga", "As", "As", "As", "As", "As", "Ga", "Ga", "Ga", "Ga", "Ga", "P", "P", "P", "P", "P", "Ga", "Ga", "Ga", "Ga", "Ga", "As", "As", "As", "As", "As", "Ga", "Ga", "Ga", "Ga", "Ga", "P", "P", "P", "P", "P", "Ga", "Ga", "Ga", "Ga", "Ga", "Bi", "Bi", "Bi", "Bi", "Bi", "Bi", "Bi", "Bi", "Bi", "Bi", "Bi", "Bi", "Bi", "Bi", "Bi", "Bi", "Bi", "Bi", "Bi", "Bi", "Bi", "Bi"], "cartesian_positions_angstrom": [[-6.053, -2.199, -14.301], [-11.547, -3.238, -13.852], [-9.884, 0.064, -13.169], [-2.317, -0.824, -13.408], [-5.989, 0.552, -13.012], [-4.521, -3.986, -11.468], [-8.298, -3.969, -11.506], [-7.957, 0.06, -11.21], [-11.104, -3.972, -11.195], [-4.032, -0.035, -11.248], [-3.949, -1.947, -9.742], [-7.873, -1.91, -9.754], [-3.88, -6.001, -9.739], [-7.848, 2.002, -9.763], [-7.82, -5.981, -9.721], [-5.904, -1.97, -8.294], [-1.941, -1.941, -8.315], [-9.806, -1.922, -8.276], [-5.9, 1.928, -8.298], [-5.846, -5.92, -8.293], [-9.82, -3.932, -6.971], [-1.959, -3.897, -6.949], [-5.888, -3.943, -6.964], [-5.902, -0.017, -6.942], [-1.976, -0.004, -6.946], [-7.861, -3.931, -5.61], [-7.861, 0.0, -5.61], [-3.93, -3.931, -5.61], [-3.93, 0.0, -5.61], [0.0, 0.0, -5.61], [-7.861, -1.965, -4.171], [-7.861, 1.965, -4.171], [-3.93, -1.965, -4.171], [-3.93, 1.965, -4.171], [-3.93, -5.896, -4.171], [-9.826, -1.965, -2.731], [-1.965, -1.965, -2.731], [-5.896, -1.965, -2.731], [-5.896, 1.965, -2.731], [-5.896, -5.896, -2.731], [-9.826, -3.931, -1.39], [-1.965, -3.931, -1.39], [-5.896, -3.931, -1.39], [-5.896, 0.0, -1.39], [-1.965, 0.0, -1.39], [-7.861, -3.931, -0.048], [-7.861, 0.0, -0.048], [-3.93, -3.931, -0.048], [-3.93, 0.0, -0.048], [0.0, 0.0, -0.048], [-7.861, -1.965, 1.39], [-7.861, 1.965, 1.39], [-3.93, -1.965, 1.39], [-3.93, 1.965, 1.39], [-3.93, -5.896, 1.39], [-9.826, -1.965, 2.83], [-1.965, -1.965, 2.83], [-5.896, -1.965, 2.83], [-5.896, 1.965, 2.83], [-5.896, -5.896, 2.83], [-9.826, -3.931, 4.172], [-1.965, -3.931, 4.172], [-5.896, -3.931, 4.172], [-5.896, 0.0, 4.172], [-1.965, 0.0, 4.172], [-7.861, -3.931, 5.513], [-7.861, 0.0, 5.513], [-3.93, -3.931, 5.513], [-3.93, 0.0, 5.513], [0.0, 0.0, 5.513], [-7.84, -1.972, 6.962], [-7.859, 1.964, 6.948], [-3.925, -1.96, 6.949], [-3.918, 1.962, 6.954], [-3.945, -5.894, 6.929], [-9.844, -1.986, 8.35], [-1.962, -1.924, 8.394], [-5.89, 1.919, 8.38], [-5.866, -1.967, 8.418], [-5.881, -5.876, 8.403], [-9.834, -0.005, 9.662], [-9.844, -3.97, 9.682], [-5.859, -0.017, 9.792], [-1.955, 0.049, 9.762], [-5.839, -3.922, 9.788], [-7.899, -0.142, 11.001], [-3.842, -3.951, 11.128], [-7.873, -3.889, 10.982], [-7.842, 3.826, 11.09], [-3.877, 0.075, 11.176], [-4.507, 2.146, 12.965], [-3.408, -5.966, 12.951], [-8.187, -2.033, 13.034], [-8.26, 1.813, 13.0], [-3.487, -1.928, 13.026], [-6.14, -6.034, 14.947], [-11.675, -4.612, 16.141], [-4.372, -0.205, 15.895], [-10.176, -0.4, 16.088], [-7.243, -3.989, 17.09], [-9.558, -5.887, 17.995], [-2.316, -1.708, 17.633], [-7.448, -0.976, 17.293], [-3.926, -5.99, 18.094], [-7.602, 0.577, 20.095], [-5.35, -3.412, 19.425], [-9.933, -2.985, 20.343], [-6.918, -7.485, 20.242], [-5.364, -0.804, 21.804], [-2.604, -4.1, 21.593], [-7.033, -4.732, 21.569], [-4.354, -8.505, 21.704]]}}], "notes_on_the_results": {"notes": ["the search could add or remove atoms at the chemical potentials given, as if from a reservoir, and the interface energy includes what that gained; had the two crystals been their only source, with pure elements left over or the alloy's proportions shifted, the same cells would give 0.83 J/m², or less if those elements reacted in turn", "in cell 3 the thin contact has sheared, changed its structure or lost its order, as most atoms in its middle have left its crystal's sites, and the interface energy includes what that gained", "along (001) this ordered alloy is a stack of pure planes, and the search tried only three of each face's four endings, so which parent compound's layer meets the contact, and a surplus of up to a plane, may come from that limit or from only a slight preference"]}, "run_times": ["structure search with the learned potential PET-MAD, 3 runs (112 to 152 atoms): 440 to 519 s each on 16 vCPUs (AMD EPYC).", "r²SCAN relaxation in our DFT code, 3 runs (112 to 152 atoms): 118 to 527 s each on 16 vCPUs (AMD EPYC, Intel Xeon).", "r²SCAN single point in our DFT code (150 atoms): 250 s on 60 vCPUs (AMD EPYC).", "r²SCAN single point in our DFT code (152 atoms): 95 s on 60 vCPUs (AMD EPYC).", "r²SCAN single point in our DFT code (112 atoms): 163 s on 16 vCPUs (AMD EPYC)."]}